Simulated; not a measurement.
{"formula": "Mg2Pt3O8", "space_group": "C2/m", "property": "point defect", "of": {"defect": "Cl on O's site", "site": ["O", "4i", 0.3961, 0, 0.6274]}, "method": {"name": "DD-RSH-CAM supercell at one k-point, with the atoms held where r²SCAN left them after a search in PBEsol, and corrected for its size", "program": "VASP 6.6.1, with our DFT code for the band gap and the permittivities, and pydefect 0.10.1 for the correction", "known_error": "Seventeen donors' levels were 0.19 eV from measured ones on average, but the six deeper than 0.1 eV were 0.4 off and the worst 1.7."}, "notes": ["Each charge's spin was chosen at a k-point that splits degenerate levels, and in PBEsol unless another came close there, so a higher one may be the true one. Only the nearest neighbours are listed, so longer bonds may be left out.", "The remaining notes are on the crystal's structure and ground state.", "In our tests on compounds of Rh, Ir, Pd, Pt or Au with oxygen or a halogen, the gap in r²SCAN was typically 30 to 50% narrower than HSE06's, which may itself be too wide."], "caution": "Some of these results are doubtful; see the notes after them.", "structure": {"cell": {"a": 9.634, "b": 6.03, "c": 5.297, "beta": 100.75}, "sites": [["Mg", "4i", 0.2976, 0, 0.9202], ["Pt", "2a", 0, 0, 0], ["Pt", "4h", 0, 0.2516, 0.5], ["O", "4i", 0.1046, 0, 0.3645], ["O", "4i", 0.3961, 0, 0.6274], ["O", "8j", 0.1224, 0.2276, 0.8574]], "relaxed_in": "r²SCAN", "starting_structure": "a calculated one from the Alexandria database"}, "values": {"host_band_gap_eV": 4.13, "stable_charges": null, "transition_levels": [{"charges": "+1/-1", "above_valence_band_eV": null, "below_conduction_band_eV": null}]}, "ground_state": {"method": "r²SCAN", "program": "our DFT code", "energy_above_hull_meV_per_atom": 35, "magnetic_order": "none"}, "notes_on_the_results": {"notes": ["Charges from +1 to −1 were calculated, in a supercell of 78 atoms whose images lie 9.6 Å apart. There, at one mean-value k-point, away from Γ, VASP relaxed 14 defect structures with PBEsol, and then, with r²SCAN, the best at each charge that the defect held. A relaxation stops, often at its first step in the second functional, once it is predicted to gain under 4 meV more in the first or 8 meV in the second, and that gain is counted. One that runs out of steps may have up to 50 meV left. The size correction (after Kumagai and Oba) uses a static permittivity of 7.3 to 10.3 by axis. Of three sites it is on the one that is lowest at a charge of +1, by 0.30 and 0.55 eV in PBEsol. Its other charges were started only there, and on another site its levels may differ.", "VASP then ran DD-RSH-CAM on three of the defect's structures and on the perfect cell, with the atoms held. Those are the states that were stable in r²SCAN or might become so, and the hybrid hasn't tested any other charge. The valence-band top is the perfect cell's highest level, moved by r²SCAN's step from its k-point to the true top, and the gap of 4.1 eV is DD-RSH-CAM's by our DFT code. These values leave out spin–orbit coupling, which widens the ground state's gap by 0.04 eV. DD-RSH-CAM's share of exact exchange falls from 100% at short range to 18% at long range, which is the inverse of the crystal's electronic permittivity, and is half way between at 0.3 Å. Where a band edge is made of d levels whose shell isn't full, DD-RSH-CAM's gap can be far too wide: by 1 to 3 eV in the monoxides from MnO to NiO (Liu et al., 2020, J. Phys.: Condens. Matter 32, 015502). In our tests it is 0.7 eV too wide in TiO₂, whose shell is empty, and in LiCoO₂, whose cobalt has no moment, it is 6.5 eV where HSE06 gives 4.2.", "The study in r²SCAN has these doubts. At a charge of −1, but for the move of the conduction-band bottom to HSE06's, electrons are bound hardly more deeply than in the perfect crystal, if at all, and may lie on the host. So that charge isn't counted. Whether a charge more negative than 0 is stable isn't known, since that turns on an energy that this method can't give. The hybrid ran only on its structures, so a level beside a charge of −1 isn't settled here either.", "As the Fermi level rises through the gap, the defect's charge seems to go from +1 to −1. (+1/−1) isn't settled, and came out 2.84 eV above the valence-band top and 1.29 eV below the conduction-band bottom. It takes more than one electron at once (negative U), and there the charge 0 lies 0.10 eV higher.", "Counting from the valence-band top, the study from r²SCAN's energies, in HSE06's gap of 3.0 eV, has (+1/0) at 1.98 eV; (0/−1) at 2.48 eV. That puts (+1/0) 1.06 eV and (0/−1) 0.56 eV below HSE06's conduction-band bottom. Not all of that study's levels are settled.", "At a charge of +1, it has 2 Pt at 2.30 Å, 1 Mg at 2.48 Å and 1 O at 2.64 Å, where O had 1 Mg at 1.96 Å and 2 Pt at 1.99 Å, and lies 0.4 Å off the site, and one Mg atom has moved 0.8 Å away from the defect's site. At a charge of −1, with two unpaired electrons and 62% of the atoms' spin on two Pt, it has 1 Mg at 2.28 Å, 2 Pt at 2.46 Å and 1 O at 2.54 Å, where O had 1 Mg at 1.96 Å and 2 Pt at 1.99 Å, and lies 0.6 Å off the site.", "At a charge of 0, DD-RSH-CAM leaves a force of 1.6 eV/Å, net of any in the perfect cell, on an atom of a localised state that misses being stable by 0.10 eV, so that state might gain up to some tenths of an eV by relaxing.", "The remaining notes are on the crystal's structure and ground state.", "Another structure of this formula, one built by analogy with a form of Ca₂Pt₃O₈, in space group R-3m, lies 8 meV per atom below the crystal."]}, "run_times": {"this_property": ["Our DFT code, r²SCAN DFPT permittivity and Born charges with their ground state (13 atoms, 5×5×5 k-mesh, further k-points of its own for the field's response): 16 s on 16 vCPUs (AMD EPYC).", "Our DFT code, RPA@r²SCAN dielectric matrix at one q-point with its ground state (13 atoms, 4 k-points, 631 empty bands, 150 eV screening cutoff): 9 s on 16 vCPUs (Intel Xeon).", "Our DFT code, DD-RSH-CAM single point (13 atoms, 75 k-points): 56 s on 16 vCPUs (Intel Xeon).", "Our DFT code, DD-RSH-CAM's screened stand-in single point with band energies (13 atoms, 75 k-points, bands at 6 k-points): 2.2 min on 16 vCPUs (Intel Xeon).", "Our DFT code, r²SCAN single point (13 atoms, 72 k-points): 11 s on 4 vCPUs (Intel Xeon).", "Our DFT code, HSE06 single point with band energies (13 atoms, 75 k-points, bands at 6 k-points): 98 s on 16 vCPUs (Intel Xeon).", "Our DFT code, r²SCAN single point with band energies (13 atoms, 135 k-points, bands at 4 k-points): 14 s on 4 vCPUs (Intel Xeon).", "Our DFT code, r²SCAN DFPT Γ-point phonons, permittivity and Born charges with their ground state (13 atoms, 5×5×5 k-mesh, further k-points of its own for the field's response): 51 s on 16 vCPUs (AMD EPYC).", "pydefect, finite-size charge corrections, 16 runs: 1 to 3 s each on 4 vCPUs, summing to 32 s.", "Its runs, timed or not, include those on the perfect crystal, and the semilocal search for the defect's structures."]}}